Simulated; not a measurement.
{"formula": "LiTlHgF4", "space_group": "P2_1/m", "property": "effective masses", "method": {"name": "r²SCAN+rVV10 without spin–orbit coupling or phonons, as the bare bands' conductivity masses, averaged over each edge's carriers at 300 K", "program": "The DFT code and BoltzTraP2 26.3.1", "known_error": "In our tests against HSE06 with spin–orbit coupling, r²SCAN's mean masses were 8% off for the electrons of 12 semiconductors and 13% off for the holes of nine, which were mostly too light."}, "notes": ["A carrier's mass is the harmonic mean over directions.", "The distance to the next band is the least at one k-point, among the states within 0.1 eV of the edge.", "Spin–orbit coupling on its heavy atoms can change the masses markedly.", "Coordinates of k are in the reciprocal axes of the conventional cell.", "The remaining notes are on the crystal's structure and ground state.", "Without spin–orbit coupling, the gap in r²SCAN+rVV10 of a halide of Tl or Pb is typically about 10% too narrow."], "caution": "Some of these results are doubtful; see the notes after them.", "values": {"electron_mass_mₑ": 0.76, "electron_masses_by_direction_mₑ": {"at 13° from c": 0.55, "along b": 0.92, "at 13° from the normal to the bc plane": 0.97}, "electron_density_of_states_mass_mₑ": 0.78, "effective_density_of_conduction_states_at_300_K_per_cm3": 1.7e+19, "conduction_bottom_at": "zone-boundary point k = (0, 0, 0.5)", "distance_to_the_next_conduction_band_eV": 1.92, "hole_mass_mₑ": 3.0, "hole_masses_by_direction_mₑ": {"along b": 1.2, "at 13° from the normal to the ab plane": 7.1, "at 13° from a": 26}, "hole_density_of_states_mass_mₑ": 11, "effective_density_of_valence_states_at_300_K_per_cm3": 9.6e+20, "valence_top_at": "near k = (0.42, 0.37, 0.03)", "distance_to_the_next_valence_band_eV": 0.0}, "structure": {"cell": {"a": 5.391, "b": 5.514, "c": 7.279, "beta": 100.91}, "sites": [["Li", "2e", 0.1508, 0.25, 0.2926], ["Tl", "2e", 0.3237, 0.25, 0.8887], ["Hg", "2e", 0.6981, 0.25, 0.4681], ["F", "2e", 0.1331, 0.25, 0.5463], ["F", "2e", 0.818, 0.25, 0.1876], ["F", "4f", 0.3724, -0.0031, 0.2923]], "relaxed_in": "r²SCAN+rVV10", "starting_structure": "a calculated one from the Alexandria database"}, "ground_state": {"method": "r²SCAN+rVV10", "program": "dft", "energy_above_hull_meV_per_atom": 62, "magnetic_order": "none"}, "notes_on_the_results": {"notes": ["HSE06 puts the valence top near k = (0.13, 0.31, 0.22), so the holes' masses may differ from these.", "The remaining notes are on the crystal's structure and ground state.", "The crystal's strongest bonds, judged by their lengths, formed layers before its relaxation, and now form a three-dimensional network."]}, "run_times": {"this_property": ["r²SCAN+rVV10 single point with band energies, 6 runs (14 atoms, 40 k-points): from 6 s (bands at 45 k-points) to 20 s (bands at 320 k-points) on 16 vCPUs (Intel Xeon), summing to 74 s.", "r²SCAN+rVV10 single point with band energies (14 atoms, 40 k-points, bands at 1 k-point): 14 s on 4 vCPUs (Intel Xeon).", "BoltzTraP2, band interpolation and Boltzmann transport (14 atoms, 3 bands, 626 irreducible k-points): 29 s on 4 vCPUs (AMD EPYC).", "Together these used 23 vCPU-minutes."]}}